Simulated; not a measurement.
{"step": "SiCl3N(CH3)2* → N(CH3)2* + SiCl3*", "face": "HfSi(210)", "about": "Part of a network of reactions for the thermal atomic layer deposition of HfSi on itself. The slab was cut from the crystal at rev-vdW-DF2's lattice (a = 6.878, b = 3.778, c = 5.234 Å), and is 6.0 Å thick, with its lowest 42% of atoms held and Si outermost. In rev-vdW-DF2 it had the lowest surface energy of 39 endings of 9 low-index faces that aren't polar, each in its smallest cell, at chemical potentials midway between those of the film's equilibria with its two neighbouring solids. In rev-vdW-DF2's tests of this slab with Cl, CO and an adatom, a finer k-mesh than the energies' moved an energy of adsorption by up to 0.004 eV (0.2%), a wider cell (where the site was the same) by 0.009 eV (0.5%), and more held layers by 0.07 eV (4.1%), where the percentages are of those energies' mean size.", "method": "Plane-wave PAW DFT in our DFT code. rev-vdW-DF2 made the structures and vibrations, from starts that learned potentials proposed, and r²SCAN+rVV10, optB88-vdW and RPBE are single points on those structures. optB88-vdW is close kin to rev-vdW-DF2, so their agreement shows little, and RPBE has no dispersion, so it binds large fragments too weakly. A star marks what is adsorbed. Each fragment is alone in its cell on a clean face, where a film that grows is crowded and rough. Energies are electronic, with no zero-point energy unless they say so. The slab is Hf24Si24, with its lowest 20 atoms held, in a cell of 1.07 nm² by 25 Å, with a dipole correction. Its k-mesh is 2×2 shifted for structures and 3×3 for energies, which are extrapolated from a Gaussian smearing of 0.2 eV. Each energy had a search for lower electronic states. rev-vdW-DF2's also tested for a magnet, and the other methods have spin only where it found one. Wavenumbers are with the slab held still, so by the reduced mass the stretch of a bond to one of its atoms is too low, by up to about half where that atom is much the lighter. Reactants and products are each at their lowest found, and apart, from runs that aren't among those timed here. For a metal complex that any cycle doses, a whole silane, H2, O2, O3 and N2O, that is only among the forms in which it lands from the gas. Free molecules and solids were relaxed in rev-vdW-DF2 too, in cells and meshes of their own, and each method has one cutoff for them and the slab. Atoms count as bonded within 1.22 times the sum of their covalent radii plus 0.1 Å, and hollows of different stacking aren't told apart.", "search": "The learned potential PET-MAD began 36 scans and 80 guesses with the bonds half made, and refined the lowest. Another learned potential climbed from 32 copies of the lowest tops. DFT tried 1 of the lowest paths, and a lower one may exist. Moves between sites and conformers are taken to be faster than the step. One calculator jumped between all these structures, which is the likely cause of any warning on its trajectory's energy.", "known_errors": ["Against 15 barriers of small molecules on Ru, Rh, Ir and NiAl, derived from measurements (three are those of functionals that match molecular beams, one of them RPBE), the mean absolute error was 0.41 eV (46% of the mean size) in rev-vdW-DF2, 0.50 (55%) in r²SCAN+rVV10, 0.35 (39%) in optB88-vdW and 0.16 (18%) in RPBE. On average rev-vdW-DF2 put the 7 from the gas 0.56 eV (77%) too low, the 5 splittings on the surface 0.29 eV (31%) too low and the 3 recombinations 0.28 eV (22%) too high. In rev-vdW-DF2, 29 differences between them of over 0.2 eV (0.87 on average) were 58% off, and 86% had the right sign. So rev-vdW-DF2 missed our pass mark (0.2 eV and 25%, with differences under 50% off and 85% right in sign). RPBE met it. Trends between faces are barely tested. No measured case had a halogen, a precursor or a large ligand, or was on Mo or a silicide.", "A random 162 steps were searched again on PET-MAD alone, about three times as hard and from another seed. In rev-vdW-DF2 its top was over 0.1 eV lower (about 14% of a typical barrier) in 24, and that much higher in 11. Only 10 of the lower ones were converged saddles that lead to the products, and those were at most 0.5 eV lower.", "As a test of the program alone, VASP made r²SCAN+rVV10 single points on the same structures for 1099 steps of smaller fragments without spin. Its barriers differed from our DFT code's by a mean 0.004 eV (0.6% of their mean size), and by at most 0.03."], "outcome": "On the lowest proposed path DFT couldn't converge this step's saddle, so the barrier is only an estimate, which may be too high or too low. The top is no stationary point: DFT relaxed it with its reacting coordinates held where PET-MAD's path was highest, and with springs on any other bond within the adsorbate that was about to part. Its distances from the slab were held too, as a first relaxation slid away from that point or was otherwise unsound. ", "reaction_energy_eV": {"rev-vdW-DF2": -1.27, "r²SCAN+rVV10": -1.06, "optB88-vdW": -1.27, "RPBE": -1.24, "range": "0.21 eV, 17% of their mean size (0.21 eV without RPBE)", "signs": "agree"}, "in_rev-vdW-DF2": {"apart": {"SiCl3N(CH3)2*": "N to 1 Hf; Cl to 1 Hf", "N(CH3)2*": "N to 1 Hf", "SiCl3*": "Si to 1 Hf; Cl to 1 Hf (×2)"}, "at_the_top": {"bonds_to_the_slab_Å": {"N5–Hf(s)": [2.22], "Si10–Si(s)": [2.38], "Si10–Hf(s)": [3.26], "Cl11–Hf(s)": [2.64]}, "own_bonds_Å": {"C1–N5": 1.5, "N5–C6": 1.49, "N5–Si10": 1.99, "Si10–Cl11": 2.27, "Si10–Cl12": 2.29, "Si10–Cl13": 2.13}, "bader_charge_e": -0.85, "bader_charges_e": {"C1": 0.25, "N5": -1.33, "C6": 0.27, "Si10": 1.95, "Cl11": -0.73, "Cl12": -0.69, "Cl13": -0.71}, "work_function_eV": {"clean": 4.4, "with_it": 4.65}, "d_band_centre_of_the_bonded_atoms_when_clean_eV": 1.42, "largest_move_of_a_slab_atom_Å": 0.25, "wavenumbers_cm-1": "43i 30 48 72 85 131 153 165 179 206 217 237 242 252 293 296 323 375 442 471 536 853 983 1062 1077 1132 1194 1377 1407 1416 1427 1438 1447 2917 2933 2986 3007 3009 3021"}}, "notes": ["SiCl3N(CH3)2* is taken as it lands from the gas, with no full bond from its Si to the slab. A form with one may be much lower, and may be the one in which it lands on another face.", "Past the top further bonds part, to give N(CH3)2* + SiCl2* + Cl*, so the path doesn't end at the equation's products, and any backward rate follows only from detailed balance.", "In RPBE the reactant lies above the free molecule at this structure, so that method's rates here mean little."], "run_times": ["a search for a fragment's poses with the learned potential PET-MAD (61 atoms): 546 s on 16 vCPUs (AMD EPYC).", "a search for a step's saddles with the learned potential PET-MAD (61 atoms): 2,398 s on 16 vCPUs (Intel Xeon).", "rev-vdW-DF2 search for a saddle and its ends in our DFT code, with the learned potential PET-MAD choosing the steps (61 atoms): 4,709 s on 16 vCPUs (Intel Xeon).", "rev-vdW-DF2 relaxation of a slab in our DFT code (48 atoms): 69 s on 16 vCPUs (Intel Xeon).", "rev-vdW-DF2 single point on a slab in our DFT code, with a search for lower electronic states, 3 runs (48 to 61 atoms): 46 to 207 s each on 16 vCPUs (AMD EPYC).", "r²SCAN+rVV10 single point on a slab in our DFT code, with a search for lower electronic states, 2 runs (48 to 61 atoms): 94 to 128 s each on 16 vCPUs (AMD EPYC).", "optB88-vdW single point on a slab in our DFT code, with a search for lower electronic states, 2 runs (48 to 61 atoms): 55 to 58 s each on 16 vCPUs (AMD EPYC, Intel Xeon).", "RPBE single point on a slab in our DFT code, with a search for lower electronic states, 2 runs (48 to 61 atoms): 33 to 63 s each on 16 vCPUs (AMD EPYC, Intel Xeon).", "searches for saddles and their ends with a learned potential, and not DFT (61 atoms): 32 s on one shared H100.", "rev-vdW-DF2 relaxation of a held top in our DFT code, with the learned potential PET-MAD choosing the steps (61 atoms): 92 s on 16 vCPUs (AMD EPYC).", "rev-vdW-DF2 force constants of an adsorbate by finite differences in our DFT code, 3 runs (61 atoms): 362 to 563 s each on 16 vCPUs (AMD EPYC, Intel Xeon)."]}